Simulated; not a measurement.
{"formula": "EuCuSeF", "space_group": "P4/nmm", "property": "effective masses", "method": {"name": "r²SCAN without spin–orbit coupling or phonons, as the bare bands' conductivity masses, averaged over each edge's carriers at 300 K", "program": "The DFT code and BoltzTraP2 26.3.1", "known_error": "We have no test on magnets or on bands as narrow as its holes', whose masses depend strongly on the functional, and whose real carriers often hop as small polarons."}, "notes": ["A carrier's mass is the harmonic mean over directions.", "The distance to the next band is the least at one k-point, among the states within 0.1 eV of the edge.", "A density-of-states mass is that of one band with both spins which would hold as many carriers.", "Spin–orbit coupling on its heavy atoms can change the masses markedly.", "The moments are held in their order, which a real crystal may have lost at 300 K. Another order, even of nearly the same energy, can halve or double a heavy mass.", "Values are capped at 50 mₑ. A heavier mass is only rough, and the interpolation's noise can make it far too light.", "r²SCAN puts europium's filled 4f states too high, so the holes here may be theirs where a real crystal's aren't.", "Coordinates of k are in the reciprocal axes of the conventional cell.", "The remaining notes are on the crystal's structure and ground state.", "r²SCAN can make the volume of a compound of divalent Eu 5% too small.", "r²SCAN puts europium's filled 4f states too high, so the real gap may be much wider than r²SCAN's.", "r²SCAN can choose the wrong magnetic order, or give one to a crystal that really has none."], "caution": "Some of these results are doubtful; see the notes after them.", "values": {"electron_mass_mₑ": 0.27, "electron_masses_by_direction_mₑ": {"in the ab plane": 0.23, "along c": 0.38}, "electron_density_of_states_mass_mₑ": 0.17, "effective_density_of_conduction_states_at_300_K_per_cm3": 1.7e+18, "conduction_bottom_at": "Γ", "distance_to_the_next_conduction_band_of_its_spin_eV": 0.54, "distance_to_the_conduction_bottom_of_the_other_spin_eV": 0.37, "hole_mass_mₑ": "over 50", "hole_masses_by_direction_mₑ": {"in the ab plane": "over 50", "along c": "over 50"}, "hole_density_of_states_mass_mₑ": 44, "effective_density_of_valence_states_at_300_K_per_cm3": 7.4e+21, "valence_top_at": "near k = (0.29, 0.29, 0)", "distance_to_the_next_valence_band_of_its_spin_eV": 0.0, "distance_to_the_valence_top_of_the_other_spin_eV": 1.33}, "structure": {"origin_choice": 2, "cell": {"a": 4.016, "c": 8.786}, "sites": [["Eu", "2c", 0.25, 0.25, 0.3337], ["Cu", "2a", 0.75, 0.25, 0], ["Se", "2c", 0.25, 0.25, 0.8285], ["F", "2b", 0.75, 0.25, 0.5]], "relaxed_in": "r²SCAN", "starting_structure": "a calculated one from the Materials Project"}, "ground_state": {"method": "r²SCAN", "program": "dft", "energy_above_hull_meV_per_atom": 42, "magnetic_order": "ferromagnetic", "kind_of_order_is_decided_in_this_method": false}, "notes_on_the_results": {"notes": ["Holes, whose edge lies at a point near k = (0.29, 0.29, 0): 71 mₑ in the ab plane and 310 along c, with a harmonic mean of 96. Their density-of-states mass, that of one band with both spins which would hold as many carriers as all their valleys do, is 44.1 mₑ. At the edge's own wavevector, the next band of its spin lies 0.02 eV lower. Among the states within 0.1 eV of the edge, that vertical distance falls to zero. The other spin's edge lies about 1.33 eV lower.", "HSE06 puts the valence top at Γ, so the holes' masses may differ from these.", "The gap of these bands, 0.30 eV, is well under HSE06's, 2.03, so a light band's mass is probably too light.", "A check of the slopes at some points suggests that the interpolation makes the holes about 12% too heavy.", "The remaining notes are on the crystal's structure and ground state.", "Going by its formulas, the lowest mixture of competing phases holds more trivalent Eu than the crystal does. r²SCAN binds that ion too weakly, and so puts the crystal too low against that mixture.", "The magnetic order is undecided, since the lowest states are too close to rank with confidence.", "The gap depends on the order: in r²SCAN and on the same k-points, another state, with opposed spins and no net moment, has a gap that is 0.15 eV wider."]}, "run_times": {"this_property": ["r²SCAN single point with band energies, 4 runs (8 atoms, 392 k-points, spin-polarised): from 18 s (bands at 1 k-point) to 29 s (bands at 51 k-points) on 4 vCPUs (AMD EPYC), summing to 97 s.", "r²SCAN single point with band energies, 3 runs (8 atoms, 392 k-points, spin-polarised): from 14 s (bands at 76 k-points) to 28 s (bands at 320 k-points) on 16 vCPUs (AMD EPYC), summing to 60 s.", "BoltzTraP2, band interpolation and Boltzmann transport (8 atoms, 16 bands, 176 irreducible k-points): 18 s on 4 vCPUs (Intel Xeon).", "Together these used 24 vCPU-minutes."]}}